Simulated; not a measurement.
{"formula": "CaAl4S7", "space_group": "Pmn2_1", "property": "band gap under pressure", "method": {"name": "r²SCAN, from cells of slightly less and more volume with the shape and atoms relaxed, at 0 K", "program": "dft", "known_error": "In our tests of r²SCAN on nine mostly stiff crystals without moments, the gap's dE/d ln V was on average 1.0 eV from the measured one and its dE/dP 7 meV per GPa, though a soft crystal's error per GPa can be many times that."}, "notes": ["The remaining notes are on the crystal's structure and ground state.", "The gap in r²SCAN is typically 20 to 30% too narrow, by our tests."], "caution": "Some of these results are doubtful; see the notes after them.", "structure": {"cell": {"a": 15.119, "b": 6.263, "c": 6.065}, "sites": [["Ca", "2a", 0, 0.0793, 0], ["Al", "4b", 0.1203, 0.6522, 0.2228], ["Al", "4b", 0.2493, 0.8352, 0.7341], ["S", "2a", 0, 0.812, 0.3603], ["S", "4b", 0.1184, 0.7286, 0.8612], ["S", "4b", 0.1191, 0.3064, 0.3114], ["S", "4b", 0.2448, 0.8176, 0.3543]], "relaxed_in": "r²SCAN", "starting_structure": "a guess, made by putting other elements into another crystal's structure, and relaxing or resizing it with learned potentials"}, "values": {"gap_slope_with_pressure_meV_per_GPa": null, "gap_slope_with_log_volume_eV": null, "least_direct_gap_slope_with_log_volume_eV": null, "hydrostatic_bulk_modulus_GPa": 21.8}, "ground_state": {"method": "r²SCAN", "program": "dft", "energy_above_hull_meV_per_atom": 53, "band_gap_eV": 3.91, "magnetic_order": "none"}, "notes_on_the_results": {"notes": ["With 2% less and more volume (steps of 0.02 in ln V), and the shape and atoms relaxed, the pressure changes by +0.45 and −0.42 GPa, which is a bulk modulus of 21.8 GPa. Each 1% of volume changes a by 0.30%, b by 0.31% and c by 0.39%.", "The r²SCAN gap changes by −64 meV when squeezed and by +54 meV when stretched. Those make no single slope. The squeezed side alone gives a dE/d ln V of 3.20 eV and the stretched side 2.69, and neither counts as a result.", "The least direct gap changes by −71 meV when squeezed and by +62 meV when stretched. Those make no single slope. The squeezed side alone gives a dE/d ln V of 3.57 eV and the stretched side 3.09, and neither counts as a result."]}, "run_times": {"this_property": ["r²SCAN relaxation in a fixed cell, 8 runs (24 atoms, 72 k-points): from 16 s (3 steps) to 37 s (5 steps) on 16 vCPUs (AMD EPYC), summing to 3.6 min.", "r²SCAN single point with band energies, 3 runs (24 atoms, 18 k-points): from 12 s (bands at 27 k-points) to 18 s (bands at 28 k-points) on 16 vCPUs (AMD EPYC), summing to 45 s.", "Together these used 70 vCPU-minutes."]}}